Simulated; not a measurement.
{"formula": "GaAlN2", "space_group": "Pmc2_1", "property": "Raman spectrum", "method": {"name": "harmonic modes at Γ, from force constants, Born charges and Raman tensors by perturbation theory in r²SCAN, with Placzek's formula for a powder's areas at 532 nm and 300 K, off resonance", "program": "The DFT code, with our own scripts for the modes, their symmetries and their areas", "known_error": "In our tests on 40 insulators, half of 110 measured Raman lines were met within 1.4%, and nine in ten within 7%; the line of largest area was the one that is measured strongest in 8 of 10 crystals (whose spectra we took from memory), and no efficiency was set against a measured one."}, "notes": ["Strongest means of largest area. Widths aren't calculated, and a narrow line may stand taller.", "Only a few kinds of bond are examined in naming a mode's motion, so it may also stretch others.", "The remaining notes are on the crystal's structure and ground state.", "The gap in r²SCAN is typically 20 to 30% too narrow, by our tests."], "caution": "Some of these results are doubtful; see the notes after them.", "values": {"lines_allowed_by_symmetry": 21, "strongest_line_cm-1": 581, "strongest_line_percent_of_area": 20, "strongest_line_efficiency_1e-9_per_cm_per_sr": 31, "total_efficiency_1e-9_per_cm_per_sr": 160, "lines": [{"frequency_cm-1": 147, "symmetry": "A2", "area_percent_of_strongest": 26, "kinetic_energy_and_motion": "Ga 89%"}, {"frequency_cm-1": 174, "symmetry": "A1", "area_percent_of_strongest": 3, "kinetic_energy_and_motion": "Ga 72%"}, {"frequency_cm-1": 219, "symmetry": "B2", "area_percent_of_strongest": 2, "kinetic_energy_and_motion": "Ga 80%"}, {"frequency_cm-1": 228, "symmetry": "A2", "area_percent_of_strongest": 5, "kinetic_energy_and_motion": "Al 69%, N 30%"}, {"frequency_cm-1": 266, "symmetry": "B1", "area_percent_of_strongest": 4, "kinetic_energy_and_motion": "Al 47%, Ga 36%, N 18%"}, {"frequency_cm-1": 315, "symmetry": "A1", "area_percent_of_strongest": 4, "kinetic_energy_and_motion": "Al 47%, Ga 38%, N 15%"}, {"frequency_cm-1": 397, "symmetry": "B2", "area_percent_of_strongest": "<1", "kinetic_energy_and_motion": "Al 41%, Ga 39%, N 20%"}, {"frequency_cm-1": 431, "symmetry": "A1", "area_percent_of_strongest": 44, "kinetic_energy_and_motion": "Al 53%, Ga 27%, N 19%"}, {"frequency_cm-1": 471, "symmetry": "B2", "area_percent_of_strongest": 3, "kinetic_energy_and_motion": "Al 64%, Ga 20%, N 16%"}, {"frequency_cm-1": 567, "symmetry": "A2", "area_percent_of_strongest": 82, "kinetic_energy_and_motion": "N 89%; stretches Ga–N"}, {"frequency_cm-1": 581, "symmetry": "A1", "area_percent_of_strongest": 100, "kinetic_energy_and_motion": "N 76%, Al 19%; stretches Ga–N"}, {"frequency_cm-1": 588, "symmetry": "B1", "area_percent_of_strongest": 35, "kinetic_energy_and_motion": "N 87%; stretches Ga–N"}, {"frequency_cm-1": 597, "symmetry": "B2", "area_percent_of_strongest": 32, "kinetic_energy_and_motion": "N 80%, Al 16%; stretches Ga–N"}, {"frequency_cm-1": 616, "symmetry": "A1", "area_percent_of_strongest": 46, "kinetic_energy_and_motion": "N 74%, Al 24%; stretches Al–N and Ga–N"}, {"frequency_cm-1": 647, "symmetry": "B2", "area_percent_of_strongest": 5, "kinetic_energy_and_motion": "N 69%, Al 31%; stretches Al–N"}, {"frequency_cm-1": 669, "symmetry": "A2", "area_percent_of_strongest": 18, "kinetic_energy_and_motion": "N 70%, Al 30%; stretches Al–N"}, {"frequency_cm-1": 678, "symmetry": "A1", "area_percent_of_strongest": 45, "kinetic_energy_and_motion": "N 86%; stretches Al–N"}, {"frequency_cm-1": 680, "symmetry": "B1", "area_percent_of_strongest": 10, "kinetic_energy_and_motion": "N 73%, Al 27%; stretches Al–N"}, {"frequency_cm-1": 711, "symmetry": "B2", "area_percent_of_strongest": 9, "kinetic_energy_and_motion": "N 90%; stretches Ga–N and Al–N"}, {"frequency_cm-1": 724, "symmetry": "B2", "area_percent_of_strongest": 6, "kinetic_energy_and_motion": "N 96%; stretches Al–N"}, {"frequency_cm-1": 732, "symmetry": "A1", "area_percent_of_strongest": 20, "kinetic_energy_and_motion": "N 93%; stretches Al–N"}], "optical_modes_by_where_symmetry_allows_them": {"Raman": "4A2", "Raman and infrared": "7A1 + 3B1 + 7B2"}, "mean_electronic_permittivity": 4.76}, "measured": ["Measured on Al0.5Ga0.5N (alloy, P63mc): electronic permittivity 4.4 (film, in the basal plane, infrared ellipsometry)."], "structure": {"cell": {"a": 3.145, "b": 5.438, "c": 5.093}, "sites": [["Ga", "2a", 0, 0.1683, 0], ["Al", "2b", 0.5, 0.3342, 0.4995], ["N", "2a", 0, 0.1734, 0.385], ["N", "2b", 0.5, 0.3404, 0.8712]], "relaxed_in": "r²SCAN", "starting_structure": "an ordered model of a disordered alloy, made by putting other elements into a structure from the Materials Project or the Crystallography Open Database and relaxing it with the learned potential PET-OMat"}, "ground_state": {"method": "r²SCAN", "program": "dft", "energy_above_hull_meV_per_atom": 3, "magnetic_order": "none"}, "notes_on_the_results": {"notes": ["The line at 567 cm⁻¹ is 82% as strong as the strongest, so a small error could make them change places.", "In the vibration at 581 cm⁻¹, with the largest move of an atom taken as 0.1 Å, the first-order changes of length include −0.03 to +0.07 Å for Al–N (1.89 Å long) and −0.06 to +0.11 Å for Ga–N (1.94 to 1.96 Å long).", "Polar modes are given at their transverse frequencies, with only the Raman area that is scattered within about 15 cm⁻¹ of those. Their longitudinal and oblique waves scatter at other frequencies, up to 848 cm⁻¹, and are left out of the lines, the total and the shares.", "A separate calculation of its harmonic spectrum, by frozen waves, found no imaginary mode at its own wavevectors."]}, "run_times": {"this_property": ["r²SCAN DFPT Γ-point phonons, permittivity and Born charges with their ground state (8 atoms, 108 k-points, further k-points of its own for the field's response): 10 s on 16 vCPUs (AMD EPYC).", "r²SCAN DFPT Raman tensors and χ⁽²⁾ with their ground state (8 atoms, 45 k-points, 200-point k-mesh for the density and further k-points of its own for the field's response): 24 s on 16 vCPUs (AMD EPYC).", "Together these used 9.1 vCPU-minutes."]}}